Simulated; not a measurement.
{"formula": "Ba2Fe(BO3)2", "space_group": "P-1", "property": "band gap", "method": {"name": "HSE06, without phonons or spin–orbit coupling", "program": "dft", "known_error": "In our tests on 44 magnetic insulators of 3d metals, HSE06 missed the measured gap, mostly an edge of absorption, by 0.7 eV on average, and was usually too wide."}, "notes": ["Whether the gap is direct is judged in the zone of the magnetic cell, which is twice as large as the crystal's primitive cell and folds its bands.", "Excitations within a partly filled d shell can absorb light far below this gap.", "The remaining notes are on the crystal's structure and ground state.", "r²SCAN+U can choose the wrong magnetic order, or give one to a crystal that really has none."], "caution": "The crystal's structure or ground state is in some doubt; see the notes after the results.", "values": {"band_gap_eV": 4.06, "gap_type": "indirect", "least_direct_gap_eV": 4.18, "sizes_of_the_largest_moments_within_atomic_spheres_μB": {"Fe": 3.45}}, "structure": {"cell": {"a": 5.308, "b": 5.427, "c": 6.29, "alpha": 113.44, "beta": 91.01, "gamma": 118.65}, "sites": [["Ba", "2i", 0.2146, 0.4286, 0.6799], ["Fe", "1a", 0, 0, 0], ["B", "2i", 0.4258, 0.8576, 0.2317], ["O", "2i", 0.2703, 0.9798, 0.7401], ["O", "2i", 0.2711, 0.5467, 0.189], ["O", "2i", 0.2757, 0.0129, 0.2421]], "relaxed_in": "r²SCAN+U (U = 2.5 eV on Fe)", "starting_structure": "a calculated one from the Alexandria database"}, "ground_state": {"method": "r²SCAN+U", "program": "dft", "energy_above_hull_meV_per_atom": 0, "band_gap_eV": 3.4, "magnetic_order": "antiferromagnetic"}, "notes_on_the_results": {"notes": ["The remaining notes are on the crystal's structure and ground state.", "The lowest calculated mixture of competing phases rests on the fitted energy of Fe, with which that metal's compounds are usually off by 0.1 eV for each of its atoms, and seldom by over 0.3. Alloys and other metal-rich compounds of Fe are left out in r²SCAN+U, and one of them might lower the mixture."]}, "run_times": {"this_property": ["HSE06 single point with band energies (22 atoms, 18 k-points, bands at 8 k-points, spin-polarised): 54 s on 16 vCPUs (AMD EPYC)."]}}